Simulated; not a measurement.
{"material": "PtSSe on WSeS", "family": "stacked monolayers of transition-metal dichalcogenides", "design": {"first": "WSeS", "second": "PtSSe"}, "what": "The band offsets of one monolayer on another. The barrier for an electron is the second sheet's conduction edge less the first's, and for a hole the first's valence edge less the second's. Where a sheet's two faces are of different elements, the one named last faces the other sheet. A polar sheet's free structure may be given either way up. No sheet's stability was tested. Structures are Cartesian, in Å.", "method": "Each free sheet is relaxed in r²SCAN+rVV10 within its structure type, after a rough relaxation in PBEsol. Its band edges against the vacuum are HSE06's, with r²SCAN's shift by spin–orbit coupling. A slightly strained common cell, relaxed in r²SCAN+rVV10, adds the dipole that joining makes. It stands for a twisted or incommensurate stack, on which the spacing and binding depend. The sheets' mixing of states and screening of each other are left out, as are excitons, and an alloy is one ordered cell. All is in VASP, without spin polarisation.", "check_against_measurements": {"summary": "Five measured barriers for electrons, all between dichalcogenides of Mo, W or Pt, were missed by 0.07 eV on average, and the difference between two that share a sheet by 0.13 eV, against 0.29 for predicting no change. Three are differences of excitons' energies that neglect their binding, so are probably too small (Baranowski 2017, Catanzaro 2023, Zhao 2024), one is converted from a valence offset (Li 2021, with Goryca 2019's gaps), and the only one from tunnelling spectra was missed by 0.26 eV (Zhang 2025). No polar sheet, no sheet of Zr, Hf or Pd, and no gap or binding energy was checked.", "properties": {"barrier for electrons": {"bar": "missed, with only five measured junctions and four independent changes, where it asks for six of each (their error in a change was 0.13 eV, against 0.29 for predicting none)", "least_change_taken_as_resolved": "0.3 eV"}}, "failed": {"barrier for holes": "an error in a change of 1.12 eV, against a bar of 0.35 and 1.07 for predicting no change, mostly through three doubtful measurements among nine"}}, "caution": "Some of these results are doubtful; see the notes after them.", "first": {"name": "WSeS", "formula": "WSeS", "structure_type": "trigonal prisms, like MoS₂", "edges_against_the_facing_vacuum_eV": {"r2SCAN": {"valence": -5.966, "conduction": -4.127}, "HSE06": {"valence": -6.168, "conduction": -3.981}, "HSE06_with_spin_orbit_shift": {"valence": -5.938, "conduction": -4.034}}, "edges_in_this_cell's_zone": ["K", "K"], "gap_eV": 1.904, "least_direct_gap_eV": 1.904, "vacuum_rise_from_far_to_facing_side_eV": 0.709, "before_relaxing": {"symbols": ["S", "W", "Se"], "cell": [[3.1702, 0.0, 0.0], [-1.5851, 2.745474, 0.0], [0.0, 0.0, 17.387262]], "positions": [[0.0, 1.830316, 7.0], [0.0, 0.0, 8.583144], [0.0, 1.830316, 10.387262]]}, "relaxed": {"symbols": ["S", "W", "Se"], "cell": [[3.237731, 0.0, 0.0], [-1.618866, 2.803957, 0.0], [0.0, 0.0, 17.230382]], "positions": [[-0.0, 1.869305, 7.0], [-0.0, 0.0, 8.529773], [-0.0, 1.869305, 10.230382]]}}, "second": {"name": "PtSSe", "formula": "PtSeS", "structure_type": "octahedra, like CdI₂", "edges_against_the_facing_vacuum_eV": {"r2SCAN": {"valence": -5.9, "conduction": -4.115}, "HSE06": {"valence": -6.179, "conduction": -3.911}, "HSE06_with_spin_orbit_shift": {"valence": -6.042, "conduction": -3.931}}, "edges_in_this_cell's_zone": ["Γ", "0.45 Å⁻¹ from Γ"], "gap_eV": 2.111, "least_direct_gap_eV": 2.29, "vacuum_rise_from_far_to_facing_side_eV": -0.744, "before_relaxing": {"symbols": ["S", "Pt", "Se"], "cell": [[3.4463, 0.0, 0.0], [-1.72315, 2.984583, 0.0], [0.0, 0.0, 16.970596]], "positions": [[-0.0, 1.989722, 7.0], [0.0, 0.0, 8.359818], [1.72315, 0.994861, 9.970596]]}, "relaxed": {"symbols": ["S", "Pt", "Se"], "cell": [[3.606292, 0.0, 0.0], [-1.803146, 3.12314, 0.0], [0.0, 0.0, 16.576884]], "positions": [[-0.0, 2.082093, 7.0], [-0.0, 0.0, 8.224162], [1.803146, 1.041047, 9.576884]]}}, "alignment": "type I, with both carriers lowest in WSeS", "barriers_from_first_into_second_eV": {"electron": 0.088, "hole": 0.119}, "stack": {"principal_strains": [[-0.0088, -0.0088], [0.009, 0.009]], "spacing_A": 3.445, "rigid_binding_meV_per_A2": 16.05, "rise_of_second_sheet_by_the_dipole_eV": -0.016, "before_relaxing": {"symbols": ["S", "W", "Se", "S", "W", "Se", "S", "W", "Se", "S", "W", "Se", "S", "W", "Se", "S", "W", "Se", "S", "W", "Se", "S", "W", "Se", "S", "W", "Se", "S", "Pt", "Se", "S", "Pt", "Se", "S", "Pt", "Se", "S", "Pt", "Se", "S", "Pt", "Se", "S", "Pt", "Se", "S", "Pt", "Se"], "cell": [[9.627655, 0.0, 0.0], [-4.813829, 8.337794, 0.0], [0.0, 0.0, 23.146266]], "positions": [[0.0, 1.852843, 10.230382], [0.0, 0.0, 8.700609], [0.0, 1.852843, 7.0], [-1.60461, 4.632108, 10.230382], [-1.60461, 2.779265, 8.700609], [-1.60461, 4.632108, 7.0], [-3.209219, 7.411372, 10.230382], [-3.209219, 5.558529, 8.700609], [-3.209219, 7.411372, 7.0], [3.209219, 1.852843, 10.230382], [3.209218, 0.0, 8.700609], [3.209219, 1.852843, 7.0], [1.604609, 4.632108, 10.230382], [1.604609, 2.779265, 8.700609], [1.604609, 4.632108, 7.0], [-1e-06, 7.411372, 10.230382], [-1e-06, 5.558529, 8.700609], [-1e-06, 7.411372, 7.0], [6.418437, 1.852843, 10.230382], [6.418437, 0.0, 8.700609], [6.418437, 1.852843, 7.0], [4.813827, 4.632108, 10.230382], [4.813827, 2.779265, 8.700609], [4.813827, 4.632108, 7.0], [3.209218, 7.411372, 10.230382], [3.209218, 5.558529, 8.700609], [3.209218, 7.411372, 7.0], [5.811518, 0.964076, 16.146266], [7.186896, 2.552227, 14.922104], [5.123827, 2.949264, 13.569382], [3.060758, 3.346303, 16.146266], [4.436137, 4.934454, 14.922104], [2.373068, 5.331491, 13.569382], [-2.44076, 8.110756, 16.146266], [3.748448, 1.361113, 14.922104], [1.685379, 1.758151, 13.569382], [0.309999, 5.728529, 16.146266], [1.685378, 7.31668, 14.922104], [-0.377691, 7.713718, 13.569382], [-0.37769, 2.155189, 16.146266], [0.997689, 3.74334, 14.922104], [-1.06538, 4.140378, 13.569382], [3.748447, 6.919643, 16.146266], [0.31, 0.17, 14.922104], [7.874586, 0.567038, 13.569382], [6.499207, 4.537416, 16.146266], [-1.75307, 6.125567, 14.922104], [5.811516, 6.522604, 13.569382]]}, "relaxed": {"symbols": ["S", "W", "Se", "S", "W", "Se", "S", "W", "Se", "S", "W", "Se", "S", "W", "Se", "S", "W", "Se", "S", "W", "Se", "S", "W", "Se", "S", "W", "Se", "S", "Pt", "Se", "S", "Pt", "Se", "S", "Pt", "Se", "S", "Pt", "Se", "S", "Pt", "Se", "S", "Pt", "Se", "S", "Pt", "Se"], "cell": [[9.627655, 0.0, 0.0], [-4.813829, 8.337794, 0.0], [0.0, 0.0, 23.24325]], "positions": [[-0.001422, 1.853729, 10.258383], [-0.000558, 0.000471, 8.715822], [-0.00044, 1.852153, 7.003015], [-1.607647, 4.636347, 10.248057], [8.022131, 2.779497, 8.714202], [-1.605436, 4.632117, 7.000539], [-3.206265, 7.414455, 10.252252], [-3.211486, 5.560118, 8.712464], [-3.210259, 7.412446, 7.001877], [3.213378, 1.853615, 10.256763], [3.210364, 0.001181, 8.712147], [3.209403, 1.853302, 7.001885], [1.600398, 4.629223, 10.251953], [1.604425, 2.777516, 8.714271], [1.60449, 4.631397, 7.001197], [0.002612, 7.408298, 10.245223], [-0.000714, 5.557164, 8.709454], [0.000334, 7.411488, 7.0], [6.417193, 1.853864, 10.256992], [6.420043, 0.00045, 8.713165], [6.418346, 1.853248, 7.002027], [4.812453, 4.631925, 10.258083], [4.81427, 2.77986, 8.714734], [4.813112, 4.632171, 7.002062], [3.208869, 7.408379, 10.25708], [3.208318, 5.557396, 8.714216], [3.209827, 7.411502, 7.002741], [5.812108, 0.964023, 16.242363], [7.186818, 2.551308, 15.03268], [5.122644, 2.949981, 13.695729], [3.06181, 3.346093, 16.24325], [4.43667, 4.934055, 15.03421], [2.376443, 5.333432, 13.699212], [-2.441346, 8.11107, 16.242087], [3.748095, 1.362692, 15.033857], [1.686221, 1.758128, 13.695948], [0.310823, 5.727484, 16.242423], [1.686567, 7.317171, 15.033273], [-0.381095, 7.717108, 13.705211], [-0.376827, 2.153638, 16.241407], [0.998709, 3.743394, 15.033062], [-1.061744, 4.13708, 13.702753], [3.749101, 6.919133, 16.24202], [0.309927, 0.170008, 15.029914], [7.873486, 0.569497, 13.695812], [6.500551, 4.537474, 16.242964], [-1.753271, 6.125619, 15.03413], [5.80893, 6.517557, 13.698734]]}}, "notes_on_the_results": {"warnings": ["One barrier is too near zero for this method to settle the type of alignment."]}, "run_times": ["r²SCAN+rVV10 relaxation of a free sheet in VASP, on 10×10 k-points (3 atoms): 328 s on 16 vCPUs (Intel Xeon).", "r²SCAN and HSE06 bands of a free sheet in VASP, on 18×18 k-points, 2 runs (3 atoms): 274 to 591 s each on 16 vCPUs (AMD EPYC).", "r²SCAN bands of a free sheet with spin–orbit coupling in VASP, on 36×36 k-points, 2 runs (3 atoms): 374 to 524 s each on 16 vCPUs (AMD EPYC, Intel Xeon).", "r²SCAN+rVV10 relaxation of a free sheet in VASP, on 9×9 k-points (3 atoms): 334 s on 16 vCPUs (Intel Xeon).", "r²SCAN+rVV10 search for the stack's spacing in VASP, on 3×3 k-points (48 atoms): 1,283 s on 16 vCPUs (AMD EPYC).", "r²SCAN+rVV10 relaxation of the stack in VASP, on 3×3 k-points (48 atoms): 1,774 s on 16 vCPUs (AMD EPYC).", "r²SCAN+rVV10 energy and dipole of the stack in VASP, on 3×3 k-points (48 atoms): 862 s on 16 vCPUs (Intel Xeon).", "r²SCAN+rVV10 energy and dipole of the stack's lower sheet in VASP, on 3×3 k-points (27 atoms): 577 s on 16 vCPUs (AMD EPYC).", "r²SCAN+rVV10 energy and dipole of the stack's upper sheet in VASP, on 3×3 k-points (21 atoms): 313 s on 16 vCPUs (AMD EPYC)."]}